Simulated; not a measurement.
{"formula": "Sr7GeN6", "space_group": "Pbcn", "property": "point defect", "of": {"defect": "S on N's site", "site": ["N", "8d", 0.1661, 0.0945, 0.9975]}, "method": {"name": "HSE06 supercell at one k-point, with the atoms held where r²SCAN left them after a search in PBEsol, and corrected for its size", "program": "VASP 6.6.1, with our DFT code for the band gap and the permittivities, and pydefect 0.10.1 for the correction"}, "notes": ["Charges from +1 to −1 were calculated, in a supercell of 112 atoms whose images lie 13.1 Å apart. There, at one mean-value k-point, away from Γ, VASP relaxed twelve defect structures with PBEsol, and then, with r²SCAN, the best at each charge that the defect held. A relaxation stops, often at its first step in the second functional, once it is predicted to gain under 4 meV more in the first or 8 meV in the second, and that gain is counted. One that runs out of steps may have up to 50 meV left. The size correction (after Kumagai and Oba) uses a static permittivity of 17 to 20 by axis. Of three sites it is on the one that is lowest at a charge of +1, by 0.63 and 0.97 eV in PBEsol. Its other charges were started only there, and on another site its levels may differ.", "Only the nearest neighbours are listed, so longer bonds may be left out.", "A shallow level's depth isn't the hybrid's own, since the model takes its mass and permittivity from the study in r²SCAN.", "The remaining notes are on the crystal's structure and ground state.", "The gap in r²SCAN is typically 20 to 30% too narrow, by our tests."], "caution": "Some of these results are doubtful; see the notes after them.", "structure": {"cell": {"a": 11.555, "b": 6.565, "c": 13.832}, "sites": [["Sr", "4c", 0, 0.0624, 0.25], ["Sr", "8d", 0.0383, 0.2367, 0.5211], ["Sr", "8d", 0.205, 0.3914, 0.1228], ["Sr", "8d", 0.2253, 0.3555, 0.8741], ["Ge", "4c", 0, 0.5725, 0.25], ["N", "8d", 0.0448, 0.4043, 0.3559], ["N", "8d", 0.1264, 0.2572, 0.7091], ["N", "8d", 0.1661, 0.0945, 0.9975]], "relaxed_in": "r²SCAN", "starting_structure": "a measured one from the Crystallography Open Database"}, "values": {"host_band_gap_eV": 2.15, "stable_charges": [1, 0], "transition_levels": [{"charges": "+1/0", "above_valence_band_eV": 2.14, "below_conduction_band_eV": 0.01, "kind": "shallow donor"}]}, "ground_state": {"method": "r²SCAN", "program": "our DFT code", "energy_above_hull_meV_per_atom": 0, "magnetic_order": "none"}, "notes_on_the_results": {"notes": ["VASP then ran HSE06 on two of the defect's structures and on the perfect cell, with the atoms held. Those are the states that were stable in r²SCAN or might become so, and the hybrid hasn't tested any other charge. The valence-band top is the perfect cell's highest level, moved by r²SCAN's step from its k-point to the true top, and the gap of 2.2 eV is HSE06's by our DFT code.", "As the Fermi level rises through the gap, the defect's charge goes from +1 to 0. (+1/0) is shallow: no deeper state of its electron was found, and a hydrogen-like model with a calculated band mass of 0.31 free-electron masses binds it by roughly 0.012 eV. No negative state was found to be stable in the gap.", "Counting from the valence-band top, the study from r²SCAN's energies, in the same gap, has (+1/0) shallow, about 0.012 eV from the conduction-band bottom by a hydrogen-like model.", "At a charge of +1, it has 6 Sr at 2.83 to 2.91 Å, where N had 6 Sr at 2.51 to 2.65 Å.", "In HSE06 some of the charge is in a band at a charge of 0, so that state is left out.", "At a charge of −1 the extra electrons spread widely from each of the search's usual starting structures that settled in PBEsol, whose conduction band lies too low. So four distorted starting structures were relaxed again at a k-point where that band lies 0.57 eV higher. None gave a settled structure with those electrons localised in the gap. A DX centre isn't ruled out.", "These further numbers aren't settled. A state at a charge of 0 isn't counted, since some of the charge is in a band. If it is counted, then by HSE06's own states, at +1 and 0, (+1/0) lies 0.27 eV inside the conduction band. The energy of so spread an electron depends on the cell. At its one k-point, the perfect crystal's lowest empty level lies 0.43 eV above the conduction-band bottom, and the electron gains up to 0.06 eV by exchange with itself."], "on_the_method": {"known_error": "Twenty donors' levels were 0.13 eV from measured ones on average, but the eight deeper than 0.1 eV were 0.3 off and the worst 1.2."}}, "run_times": {"this_property": ["Our DFT code, r²SCAN single point (56 atoms, 8 k-points): 30 s on 4 vCPUs (AMD EPYC).", "Our DFT code, HSE06 single point with band energies (56 atoms, 6 k-points, bands at 1 k-point): 3.9 min on 32 vCPUs (AMD EPYC).", "Our DFT code, r²SCAN single point with band energies (56 atoms, 45 k-points, bands at 4 k-points): 21 s on 16 vCPUs (AMD EPYC).", "Our DFT code, r²SCAN DFPT Γ-point phonons, permittivity and Born charges with their ground state (56 atoms, 16 k-points, further k-points of its own for the field's response): 6.5 min on 16 vCPUs (AMD EPYC).", "pydefect, finite-size charge corrections, 12 runs: 2 to 3 s each on 4 vCPUs (AMD EPYC), summing to 27 s.", "Its runs, timed or not, include those on the perfect crystal, and the semilocal search for the defect's structures."]}}